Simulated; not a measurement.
{"formula": "Ca3Al2As4", "space_group": "C2/c", "property": "point defect", "of": {"defect": "Li on Ca's site", "site": ["Ca", "8f", 0.1214, 0.372, 0.9758]}, "method": {"name": "r²SCAN supercell at one k-point, searched from several starting structures in PBEsol, corrected for its size, and set against HSE06's band edges", "program": "VASP 6.6.1, with our DFT code for the band edges and the permittivity, and pydefect 0.10.1 for the correction", "known_error": "Twenty-four acceptors' levels were 0.26 eV from measured ones on average, and mostly too deep; formation energies were 0.5 eV off for Schottky and Frenkel pairs, nearly all in halides, and a like calculation of neutral oxygen vacancies was 0.8 eV off."}, "notes": ["Only the nearest neighbours are listed, so longer bonds may be left out.", "The remaining notes are on the crystal's structure and ground state.", "The gap in r²SCAN is typically 20 to 30% too narrow, by our tests."], "caution": "Some of these results are doubtful; see the notes after them.", "structure": {"cell": {"a": 12.982, "b": 10.108, "c": 6.636, "beta": 90.79}, "sites": [["Ca", "4e", 0, 0.0988, 0.25], ["Ca", "8f", 0.1214, 0.372, 0.9758], ["Al", "8f", 0.2038, 0.1241, 0.5891], ["As", "8f", 0.1115, 0.3294, 0.4763], ["As", "8f", 0.1544, 0.088, 0.9381]], "relaxed_in": "r²SCAN", "starting_structure": "a calculated one from the Materials Project"}, "values": {"host_band_gap_eV": 1.73, "stable_charges": [0, -1], "transition_levels": [{"charges": "0/-1", "above_valence_band_eV": 0.01, "below_conduction_band_eV": 1.72, "kind": "shallow acceptor"}], "formation_energy_with_fermi_level_at_valence_band_top_eV": {"0": 0.68, "-1": 0.69}, "formation_energy_with_fermi_level_in_mid_gap_eV": -0.17, "growth_for_these_energies": {"favours_the_defect": "most", "chemical_potentials_from_elements_at_0_K_eV": {"Li": -1.15, "Ca": -2.58}, "in_equilibrium_with": ["solid AlAs from the Materials Project", "solid CaAs₃ from the Materials Project", "solid LiCaAlAs₂ from our own calculations"]}}, "ground_state": {"method": "r²SCAN", "program": "our DFT code", "energy_above_hull_meV_per_atom": 0, "magnetic_order": "none"}, "notes_on_the_results": {"notes": ["Charges from +1 to −1 were calculated, in a supercell of 54 atoms whose images lie 10.1 Å apart. There, at one mean-value k-point, away from Γ, VASP relaxed eight defect structures with PBEsol, and then, with r²SCAN, the best at each charge that the defect held. A relaxation stops, often at its first step in the second functional, once it is predicted to gain under 4 meV more in the first or 8 meV in the second, and that gain is counted. One that runs out of steps may have up to 50 meV left. The size correction (after Kumagai and Oba) uses a static permittivity of 14 to 24 by axis. Of two sites it is on the one that is lowest at a charge of −1, by 0.06 eV in PBEsol. Its other charges were started only there, and on another site its levels may differ.", "Aligned by the mean electrostatic potential, HSE06's valence-band top lies 0.18 eV below r²SCAN's, and its conduction-band bottom 0.11 eV above r²SCAN's, whose gap is 1.44 eV with the supercell's settings. Unless it is said below, a deep level stays put while those edges move, so its depth changes by that edge's shift.", "The level (0/−1) is shallow: no deeper state of its hole was found by a search that began in PBEsol, and a hydrogen-like model with a calculated band mass of 0.33 free-electron masses binds it by roughly 0.015 eV.", "At a charge of −1, it has 5 As at 2.73 to 3.35 Å and 1 Al at 3.35 Å, where Ca had 6 As at 2.91 to 3.35 Å and 1 Al at 3.44 Å (of which 1 As is now 3.66 Å away), and lies 0.3 Å off the site.", "These numbers aren't settled, and are only for information. With the Fermi level at the valence-band top, the formation energy came out at 1.70 eV at a charge of +1.", "With the Fermi level less than 1.04 eV below the conduction-band bottom its energy is below zero, so it would form until it had pushed the Fermi level back.", "Another form of this crystal is 4 meV per atom lower, so this one may be unstable to a distortion that this supercell can't hold."]}, "run_times": {"this_property": ["Our DFT code, r²SCAN single point (18 atoms, 24 k-points): 9 s on 4 vCPUs (AMD EPYC).", "Our DFT code, HSE06 single point with band energies (18 atoms, 36 k-points, bands at 1 k-point): 2.3 min on 32 vCPUs (AMD EPYC).", "Our DFT code, r²SCAN single point with band energies (18 atoms, 50 k-points, bands at 4 k-points): 15 s on 4 vCPUs (AMD EPYC).", "Our DFT code, r²SCAN DFPT Γ-point phonons, permittivity and Born charges with their ground state (18 atoms, 54 k-points, further k-points of its own for the field's response): 3.0 min on 16 vCPUs (AMD EPYC).", "pydefect, finite-size charge corrections, 7 runs: 2 s each on 4 vCPUs (Intel Xeon), summing to 14 s.", "Its runs, timed or not, include those on the perfect crystal, and any on an element, but not those behind its hull of competing phases."]}}